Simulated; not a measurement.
{"material": "amorphous Si₄₈B₃₀Al₁₄Sr₈ oxide", "family": "silicate glasses and oxynitrides", "design": {"base": "Si", "second": "Sr", "second_percent": 8, "third": "B", "third_percent": 30, "fourth": "Al", "fourth_percent": 14, "nitrogen": 0}, "nominal_atomic_percent": {"Al": 5.19, "B": 11.11, "O": 62.96, "Si": 17.78, "Sr": 2.96}, "method": "One cell of this glass, which learned potentials quenched from the melt and DFT then relaxed. One cell's values scatter about the glass's. Springs kept the hot anions from pairing. So fast a quench leaves more disorder than a real glass has, and the composition may really crystallise or unmix. VASP then calculated the cells in r²SCAN+rVV10 at one k-point, without spin. A cell counts as relaxed if no force is over 0.15 eV/Å. A learned potential proposes how the ions follow a strain or a field, and directions in which it slides are pinned. That can leave one cell's modulus a fifth too high. The moduli are Voigt's averages, an upper bound. Neighbours are counted within 1.32 times the cation's usual distance to its three nearest anions, and their means are over the cations. The mean bond length averages each kind of bond's median. The formation energy is from the elements' crystals and molecules, whose runs had their own cutoff and k-meshes, with no correction. The electrons' responses are plain r²SCAN's. The spectrum is of independent electrons on a finer mesh, with the empty bands raised by HSE06's shift. Tauc's line is fitted where α is 30,000 to 200,000 per cm, and no gap is given where it ends well below the cells' lowest transitions. The index is at 633 nm, from ε∞ in a finite field, with that spectrum's dispersion.", "check_against_measurements": {"summary": "Against measurements on dense films and bulk glasses of oxides and oxynitrides, this method's mean error, and its root-mean-square error in a change, were: density 1% low and 5% (45 cases); Young's modulus 18% low and 21% (29 cases); index 1% high and 3% (34 cases); dielectric constant κ 3% low and 37% (76 cases); Tauc gap 13% low and 23% (31 cases, and 1 with no value). Over amorphous materials of all sorts, they were 1% high and 2% for 50 bond lengths, and 1% high and 13% for 53 coordination numbers. No formation energy or thermal conductivity was compared.", "properties": {"density": {"bar": "met", "least_change_taken_as_resolved": "12%"}, "Young's modulus": {"bar": "missed, with an error in a change of 21% (23% among films), against a bar of 11% and 64% for predicting no change", "least_change_taken_as_resolved": "26%"}, "refractive index": {"bar": "missed, with an error in a change of 4.1% among films, against a bar of 3.5% and 19% for predicting no change", "least_change_taken_as_resolved": "7%"}, "dielectric constant κ": {"bar": "missed, with an error in a change of 37% (45% among films), against a bar of 15% and 90% for predicting no change", "least_change_taken_as_resolved": "57%"}, "Tauc gap": {"bar": "missed, with an error in a change of 23%, against a bar of 9% and 39% for predicting no change", "least_change_taken_as_resolved": "26%"}, "mean bond length": {"bar": "missed, with an error in a change of 2.7% among films, against a bar of 2% and 22% for predicting no change", "least_change_taken_as_resolved": "4%"}, "mean coordination number": {"bar": "missed, with an error in a change of 13% (15% among films), against a bar of 10% and 69% for predicting no change", "least_change_taken_as_resolved": "17%"}}}, "atoms_in_the_cell": {"Al": 5, "B": 11, "O": 61, "Si": 17, "Sr": 3}, "density_g_per_cm3": 2.368, "youngs_modulus_gpa": 53.09, "mean_coordination": 3.833, "mean_bond_length_angstrom": 1.703, "formation_energy_ev_per_atom": -2.896, "bulk_modulus_gpa": 33.24, "shear_modulus_gpa": 21.515, "failures": [], "structure_from_the_learned_potential": {"cubic_cell_side_angstrom": 11.161, "positions_angstrom": {"Al": [[1.283, 7.578, 2.915], [9.265, 7.503, 0.117], [3.583, 4.948, 6.852], [0.85, 1.001, 7.971], [4.435, 9.947, 10.7]], "B": [[1.276, 1.545, 10.929], [2.004, 5.215, 4.533], [6.604, 10.689, 0.635], [6.828, 5.926, 10.408], [0.026, 4.157, 4.792], [0.427, 10.097, 3.659], [6.864, 0.191, 3.105], [0.273, 8.526, 9.098], [2.841, 9.674, 3.517], [10.231, 0.614, 0.362], [2.332, 4.839, 9.49]], "O": [[4.095, 10.223, 3.371], [9.268, 9.211, 6.224], [10.337, 4.795, 8.57], [6.937, 6.882, 2.843], [2.354, 5.472, 8.173], [8.831, 3.269, 7.167], [1.341, 1.207, 9.673], [1.208, 4.837, 10.22], [2.318, 0.349, 7.273], [7.711, 6.356, 0.25], [0.951, 7.745, 8.179], [9.364, 7.032, 1.866], [10.404, 4.025, 3.651], [5.841, 9.552, 0.592], [8.67, 9.046, 10.896], [0.888, 8.932, 10.289], [7.458, 5.601, 6.708], [6.297, 3.158, 6.598], [3.466, 7.761, 7.444], [8.304, 10.411, 8.44], [5.594, 3.052, 9.113], [3.89, 1.535, 2.496], [10.423, 6.71, 10.298], [8.069, 10.787, 3.528], [2.755, 7.136, 10.011], [1.75, 10.49, 3.664], [10.161, 4.271, 0.15], [0.176, 1.384, 0.623], [5.826, 5.114, 10.825], [4.151, 0.428, 11.135], [7.022, 6.397, 9.168], [5.014, 5.577, 7.589], [9.522, 0.166, 1.447], [3.704, 0.983, 5.144], [9.832, 0.242, 10.303], [6.0, 0.674, 4.018], [0.328, 2.62, 7.529], [7.95, 3.933, 4.773], [2.783, 8.334, 3.419], [1.408, 7.301, 1.202], [1.414, 5.979, 3.554], [6.063, 7.944, 7.245], [4.814, 2.931, 0.52], [3.029, 5.56, 5.318], [4.936, 1.055, 7.514], [4.402, 9.957, 6.484], [8.215, 4.551, 2.291], [3.247, 9.018, 0.482], [8.936, 2.04, 3.179], [3.461, 4.321, 9.967], [1.381, 3.958, 4.633], [4.678, 9.405, 9.091], [10.653, 4.567, 5.955], [10.256, 9.001, 8.744], [7.24, 0.012, 10.712], [6.58, 0.279, 1.793], [10.652, 11.098, 3.804], [0.077, 8.786, 3.453], [2.296, 2.198, 0.516], [3.721, 3.273, 7.135], [10.711, 0.002, 7.421]], "Si": [[10.7, 5.127, 10.103], [8.003, 6.126, 1.939], [3.822, 1.692, 0.862], [8.528, 10.413, 10.036], [6.374, 6.388, 7.648], [9.372, 0.492, 3.003], [4.946, 3.827, 10.35], [7.638, 3.995, 6.363], [8.814, 3.628, 3.477], [5.123, 2.646, 7.595], [10.387, 3.729, 7.365], [4.716, 8.829, 7.601], [9.646, 9.978, 7.549], [2.396, 7.139, 8.431], [4.389, 0.651, 3.75], [3.766, 0.314, 6.655], [2.02, 8.111, 11.118]], "Sr": [[8.791, 8.334, 4.262], [4.901, 8.0, 2.196], [0.798, 4.02, 1.602]]}}, "structure_relaxed_by_dft": {"cubic_cell_side_angstrom": 11.137, "positions_angstrom": {"Al": [[1.277, 7.587, 2.914], [9.255, 7.507, 0.115], [3.577, 4.901, 6.87], [0.872, 0.985, 7.972], [4.386, 9.944, 10.634]], "B": [[1.3, 1.54, 10.915], [1.994, 5.189, 4.526], [6.57, 10.592, 0.616], [6.818, 5.944, 10.38], [0.028, 4.114, 4.758], [0.464, 10.131, 3.673], [6.877, 0.148, 3.128], [0.213, 8.482, 9.039], [2.872, 9.675, 3.526], [10.219, 0.631, 0.363], [2.319, 4.812, 9.481]], "O": [[4.134, 10.214, 3.382], [9.198, 9.279, 6.158], [10.309, 4.79, 8.547], [6.919, 6.907, 2.831], [2.338, 5.438, 8.162], [8.819, 3.246, 7.146], [1.385, 1.163, 9.67], [1.194, 4.807, 10.211], [2.326, 0.323, 7.263], [7.701, 6.373, 0.247], [0.916, 7.703, 8.133], [9.359, 7.03, 1.863], [10.35, 4.007, 3.636], [5.806, 9.46, 0.48], [8.664, 9.051, 10.873], [0.819, 8.905, 10.232], [7.436, 5.567, 6.691], [6.276, 3.124, 6.603], [3.431, 7.719, 7.397], [8.267, 10.431, 8.421], [5.6, 3.032, 9.131], [3.926, 1.544, 2.506], [10.399, 6.695, 10.274], [8.099, 10.745, 3.544], [2.714, 7.134, 9.981], [1.792, 10.504, 3.699], [10.119, 4.258, 0.16], [0.177, 1.431, 0.618], [5.801, 5.15, 10.795], [4.204, 0.452, 11.118], [7.027, 6.405, 9.138], [5.0, 5.542, 7.61], [9.548, 0.143, 1.457], [3.735, 1.01, 5.152], [9.81, 0.272, 10.279], [6.042, 0.718, 4.022], [0.342, 2.607, 7.558], [7.909, 3.903, 4.755], [2.792, 8.335, 3.392], [1.386, 7.305, 1.199], [1.397, 5.998, 3.583], [6.029, 7.913, 7.211], [4.826, 2.966, 0.557], [3.011, 5.493, 5.339], [4.943, 1.01, 7.533], [4.385, 9.917, 6.418], [8.17, 4.56, 2.276], [3.173, 9.067, 0.445], [8.874, 2.034, 3.12], [3.455, 4.318, 9.967], [1.375, 3.915, 4.548], [4.602, 9.392, 9.027], [10.67, 4.525, 5.942], [10.167, 8.935, 8.663], [7.226, 0.027, 10.721], [6.53, 0.093, 1.836], [10.682, 0.016, 3.811], [0.093, 8.823, 3.448], [2.317, 2.188, 0.536], [3.709, 3.232, 7.19], [10.702, 11.134, 7.429]], "Si": [[10.665, 5.108, 10.086], [7.982, 6.137, 1.929], [3.852, 1.704, 0.878], [8.505, 10.42, 10.015], [6.358, 6.365, 7.63], [9.375, 0.499, 3.006], [4.944, 3.84, 10.345], [7.613, 3.96, 6.349], [8.761, 3.616, 3.448], [5.124, 2.605, 7.62], [10.373, 3.709, 7.358], [4.676, 8.795, 7.548], [9.593, 9.985, 7.512], [2.364, 7.109, 8.397], [4.428, 0.669, 3.764], [3.773, 0.301, 6.642], [1.969, 8.122, 11.077]], "Sr": [[8.797, 8.321, 4.218], [4.892, 7.998, 2.158], [0.787, 3.989, 1.604]]}}, "run_times": ["melt and quench on the learned potential PET-MAD-S 1.6 (with VASP's single points, to correct its pressure), 6 runs (97 to 100 atoms): 6,651 to 8,139 s each on 4 vCPUs (AMD EPYC).", "r²SCAN+rVV10 relaxation in VASP, 6 runs (97 to 100 atoms): 227 to 625 s each on 16 vCPUs (AMD EPYC, Intel Xeon).", "r²SCAN response to a field in VASP, 3 runs (97 to 100 atoms): 1,291 to 2,126 s each on 16 vCPUs (AMD EPYC).", "r²SCAN+rVV10 force constants in VASP, 3 runs (97 to 100 atoms): 475 to 581 s each on 16 vCPUs (AMD EPYC, Intel Xeon).", "r²SCAN+rVV10 elastic constants in VASP, 5 runs (97 to 100 atoms): 727 to 1,268 s each on 16 vCPUs (AMD EPYC, Intel Xeon).", "HSE06 levels in VASP, 3 runs (97 to 100 atoms): 131 to 215 s each on 16 vCPUs (AMD EPYC, Intel Xeon).", "r²SCAN optical spectrum in VASP, 3 runs (97 to 100 atoms): 390 to 940 s each on 16 vCPUs (AMD EPYC).", "r²SCAN response to a field in VASP (again, by damped steps, as the Born charges had missed their sum rule) (100 atoms): 1,884 s on 16 vCPUs (AMD EPYC)."]}